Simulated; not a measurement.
{"formula": "YFeO3", "space_group": "Pnma", "property": "effective masses", "method": {"name": "r²SCAN+U without spin–orbit coupling or phonons, as the bare bands' conductivity masses, averaged over each edge's carriers at 300 K", "program": "The DFT code and BoltzTraP2 26.3.1", "known_error": "We have no test on magnets or on bands as narrow as its electrons', whose masses depend strongly on the functional and the U, and whose real carriers often hop as small polarons."}, "notes": ["A carrier's mass is the harmonic mean over directions.", "The distance to the next band is the least at one k-point, among the states within 0.1 eV of the edge.", "The moments are held in their order, which a real crystal may have lost at 300 K. Another order, even of nearly the same energy, can halve or double a heavy mass.", "These masses can depend strongly on the U, and with the same U two codes differed by a quarter in one of our tests. Real carriers in such a crystal may hop as small polarons, which are left out.", "Coordinates of k are in the reciprocal axes of the conventional cell.", "The remaining notes are on the crystal's structure and ground state.", "In our tests on oxides, the gap in r²SCAN with a U missed measured ones by 0.5 eV on average, and was about as often too wide as too narrow.", "r²SCAN+U can choose the wrong magnetic order, or give one to a crystal that really has none."], "values": {"electron_mass_mₑ": 4.0, "electron_masses_by_direction_mₑ": {"along a": 2.3, "along c": 5.7, "along b": 7.2}, "electron_density_of_states_mass_mₑ": 3.5, "effective_density_of_conduction_states_at_300_K_per_cm3": 1.6e+20, "conduction_bottom_at": "zone-boundary point k = (0, 0.5, 0.5)", "distance_to_the_next_conduction_band_of_its_spin_eV": 0.0, "hole_mass_mₑ": 2.6, "hole_masses_by_direction_mₑ": {"along a": 2.3, "along c": 2.5, "along b": 3.2}, "hole_density_of_states_mass_mₑ": 3.1, "effective_density_of_valence_states_at_300_K_per_cm3": 1.3e+20, "valence_top_at": "zone-boundary point k = (0, 0.5, 0.5)", "distance_to_the_next_valence_band_of_its_spin_eV": 0.0}, "structure": {"cell": {"a": 5.601, "b": 7.629, "c": 5.285}, "sites": [["Y", "4c", 0.0687, 0.25, 0.4811], ["Fe", "4a", 0, 0, 0], ["O", "4c", 0.459, 0.25, 0.6127], ["O", "8d", 0.1958, 0.558, 0.6929]], "relaxed_in": "r²SCAN+U (U = 2.5 eV on Fe)", "starting_structure": "a measured one from the Crystallography Open Database"}, "ground_state": {"method": "r²SCAN+U", "program": "dft", "energy_above_hull_meV_per_atom": 0, "magnetic_order": "antiferromagnetic"}, "run_times": {"this_property": ["r²SCAN+U single point with band energies, 5 runs (20 atoms, 180 k-points, spin-polarised): from 55 s (bands at 78 k-points) to 2.8 min (bands at 259 k-points) on 16 vCPUs, summing to 8.0 min.", "BoltzTraP2, band interpolation and Boltzmann transport (20 atoms, 20 bands, 592 irreducible k-points): 10 s on 4 vCPUs (AMD EPYC).", "Together these used 2.1 vCPU-hours."]}}